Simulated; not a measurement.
{"formula": "Cu3NbSe2S2", "space_group": "Cmm2", "property": "Pockels effect", "method": {"name": "r²SCAN perturbation theory for χ⁽²⁾, the Raman tensors, the Born charges and the vibrations at Γ, in a clamped cell at 0 K and at low optical frequency", "program": "The DFT code, with our own scripts for combining those by Veithen, Gonze and Ghosez's formula", "known_error": "In our tests on ten bulk crystals with gaps over 1.5 eV in r²SCAN, a main entry was typically 16% from the measured one and 0.6 to 1.3 times it, but three or four times off against films of AlN and GaN, and other entries were rougher."}, "notes": ["r is in Voigt's notation, with x, y and z along a, b and c. Symmetry gives the entries that aren't listed, and all change sign in the inverted crystal.", "Each largest value is over all polarisations of the light and directions of the field. The field's sense, which isn't given, is the one that makes r positive, and its parts' signs follow that.", "A field E changes the refractive index n by −n³rE/2.", "Copper's filled 3d levels lie too high in r²SCAN, which often makes the gap far too narrow, so the electrons' response may be several times too large.", "The remaining notes are on the crystal's structure and ground state.", "r²SCAN puts Cu's and Ag's filled d levels too high, so such a compound's gap is typically 0.6 to 1.1 eV too narrow, and can close."], "values": {"largest_r_pm_per_V": 0.98, "largest_n3r_pm_per_V": 16.3, "largest_n3r_over_the_permittivity_along_the_field_pm_per_V": 2.39, "of_the_largest_r": {"light_polarised": "at θ = 47° from z and φ = 90° from x", "field": "at θ = 45° from z and φ = 90° from x", "electrons_part_pm_per_V": 1.1, "ions_part_pm_per_V": -0.12, "clamped_permittivity_along_the_field": 6.81, "vibrations_that_give_most": [{"frequency_cm-1": 417, "part_pm_per_V": -0.25, "kinetic_energy": "77% on S and 21% on Nb"}, {"frequency_cm-1": 290, "part_pm_per_V": 0.22, "kinetic_energy": "49% on Se, 27% on Nb and 20% on S"}]}, "r_pm_per_V": {"r51": -0.94, "r13": -0.8, "r23": 0.75, "r42": 0.69, "r33": 0.63}, "electrons_parts_pm_per_V": {"r51": -1.0, "r13": -0.97, "r23": 0.82, "r42": 0.82, "r33": 0.66}, "ions_parts_pm_per_V": {"r51": 0.05, "r13": 0.17, "r23": -0.07, "r42": -0.12, "r33": -0.03}, "refractive_indices_for_light_polarised": {"along a": 2.584, "along b": 2.548, "along c": 2.551}}, "structure": {"cell": {"a": 7.763, "b": 8.004, "c": 5.568}, "sites": [["Cu", "2a", 0, 0, 0], ["Cu", "4c", 0.25, 0.25, 0.4815], ["Nb", "2a", 0, 0, 0.4952], ["Se", "4d", 0.2585, 0, 0.7445], ["S", "4e", 0, 0.2344, 0.2519]], "relaxed_in": "r²SCAN", "starting_structure": "a calculated one from the Materials Project"}, "ground_state": {"method": "r²SCAN", "program": "dft", "energy_above_hull_meV_per_atom": 0, "magnetic_order": "none"}, "notes_on_the_results": {"notes": ["The electrons' response keeps r²SCAN's own gap, which is about 1.6 eV on its k-mesh, though a mesh can miss the band edges. The cell is clamped, as above its acoustic resonances, so the part that a piezoelectric strain adds is left out.", "The product n³r is largest for about the same light and field as r.", "The ratio of n³r to the clamped permittivity along the field is largest for about the same light and field as r."]}, "run_times": {"this_property": ["r²SCAN DFPT Raman tensors and χ⁽²⁾ with their ground state (8 atoms, 4×4×4 k-mesh, 6×6×6 k-mesh for the density and further k-points of its own for the field's response): 90 s on 16 vCPUs (AMD EPYC).", "r²SCAN DFPT Γ-point phonons, permittivity and Born charges with their ground state (8 atoms, 96 k-points, further k-points of its own for the field's response): 42 s on 16 vCPUs (AMD EPYC).", "Together these used 35 vCPU-minutes."]}}